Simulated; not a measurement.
{"material": "amorphous Si₁O₁.₄₅N₀.₃₆ on GaN", "family": "amorphous insulators on GaN and silicon carbide", "design": {"channel": "GaN", "host": "Si", "guest": null, "share": 0.3, "nitrogen": 0.2}, "what": "one periodic stack of amorphous Si₁O₁.₄₅N₀.₃₆ and GaN(0001), with two interfaces", "formula": "Ga120H18N138O72Si45", "method": "Quenched from the melt with the learned potential PET-MAD, and partly relaxed in r²SCAN with the channel's inner planes held. The barriers use this stack's line-up, HSE06 edges for the channel, and dielectric-dependent PBE0 edges for the vibrating glass. The channel is two mirrored halves, whose backs are capped with hydrogen and face each other across a gap.", "check_against_measurements": {"summary": "Barriers for holes were compared with 18 photoemission values from three groups, mostly of simple oxides on GaN. A change of insulator within one group's values was 0.63 eV off, against 1.03 eV for predicting no change, but among the metal oxides alone it was hardly better than predicting no change. Barriers for electrons failed the same check (1.6 eV off, no better than no change), and oxynitrides, the interface's own dipole and the other properties are unchecked.", "properties": {"barrier for holes": {"bar": "missed, with an error in a change of 0.63 eV, where 0.5 was allowed and predicting no change gives 1.03", "least_change_taken_as_resolved": "0.65 eV"}}, "failed": {"barrier for electrons": "an error in a change of 1.63 eV, against a bar of 0.50 and 1.60 for predicting no change"}}, "known_limit": "Against 12 measured cases on GaN and SiC, ten of this method's conduction edges were within about 0.8 eV, as often high as low. MgO's was about 3 eV too low, and that of an oxide of Al and Ti 1.5 eV too high. So a change in the barrier for electrons between insulators was no better than predicting none.", "caveats": ["By our own rule, a cell is partly crystallised if its cations' strongest Bragg peak is over half a perfect crystal's. Glassy ones have 0.15 to 0.4 of it, and some lie between.", "The hybrid's gaps of these glasses can miss those of real films by about 2 eV either way. Silica's is 9.9 eV against a measured 8.9 (Afanas'ev and Stesmans, 2000), and MgO's barriers on GaN are 2.3 eV for holes and 0.1 for electrons, against a measured 1.2 and 2.8 (Supardan and colleagues, 2019)."], "against_photoemission": "This very pair wasn't compared. In the check's SiO₂ on GaN, the barrier for holes is within 0.1 eV of the median of 2 series of measurements (whose values span 1.2 eV). Nitrogen moves the valence edge, and this design may miss by another amount.", "quench_ps": 13.8, "partly_crystallised": false, "strongest_bragg_peak_of_the_cations": 0.241, "barriers_ev": {"electrons": null, "holes": null}, "r2scan_gap_at_one_k_point_ev": 0.087, "largest_force_left_ev_angstrom": 0.091, "structure_from_learned_potential": {"lattice_angstrom": [[9.567, 5.524, 0.0], [-9.567, 5.524, 0.0], [0.0, 0.0, 47.097]], "sites_fractional": [["Ga", 0.0005, 0.4999, 0.5965], ["Ga", 0.164, 0.8321, 0.597], ["Ga", 0.0068, 0.014, 0.5987], ["Ga", 0.168, 0.3372, 0.592], ["Ga", 0.3367, 0.6647, 0.5922], ["Ga", 0.3371, 0.1748, 0.5949], ["Ga", 0.4982, 0.5052, 0.5927], ["Ga", 0.6538, 0.8448, 0.5976], ["Ga", 0.5102, 0.9994, 0.5954], ["Ga", 0.665, 0.3291, 0.5953], ["Ga", 0.8368, 0.6751, 0.5898], ["Ga", 0.8328, 0.1753, 0.5944], ["N", 0.1676, 0.6664, 0.5829], ["N", 0.3372, 0.0026, 0.5862], ["N", 0.1698, 0.1682, 0.5809], ["N", 0.3334, 0.4987, 0.5787], ["N", 0.4948, 0.8355, 0.5788], ["N", 0.5011, 0.3399, 0.5807], ["N", 0.6683, 0.678, 0.5843], ["N", 0.8341, 0.0043, 0.5849], ["N", 0.6621, 0.1657, 0.5801], ["N", 0.8327, 0.5034, 0.5836], ["N", 0.0022, 0.8444, 0.5825], ["N", 0.0022, 0.3386, 0.5805], ["Ga", 0.1666, 0.6662, 0.5408], ["Ga", 0.3346, 0.0003, 0.5415], ["Ga", 0.1668, 0.1664, 0.54], ["Ga", 0.3329, 0.4995, 0.5385], ["Ga", 0.4999, 0.8341, 0.5389], ["Ga", 0.4997, 0.3337, 0.5398], ["Ga", 0.6656, 0.6686, 0.5402], ["Ga", 0.8341, 0.0006, 0.5417], ["Ga", 0.6657, 0.1659, 0.5396], ["Ga", 0.8332, 0.4986, 0.5403], ["Ga", 0.0022, 0.8372, 0.5403], ["Ga", 0.0002, 0.3341, 0.5397], ["N", 0.0, 0.5, 0.527], ["N", 0.1667, 0.8333, 0.527], ["N", 0.0, 0.0, 0.527], ["N", 0.1667, 0.3333, 0.527], ["N", 0.3333, 0.6667, 0.527], ["N", 0.3333, 0.1667, 0.527], ["N", 0.5, 0.5, 0.527], ["N", 0.6667, 0.8333, 0.527], ["N", 0.5, 0.0, 0.527], ["N", 0.6667, 0.3333, 0.527], ["N", 0.8333, 0.6667, 0.527], ["N", 0.8333, 0.1667, 0.527], ["Ga", 0.0, 0.5, 0.4854], ["Ga", 0.1667, 0.8333, 0.4854], ["Ga", 0.0, 0.0, 0.4854], ["Ga", 0.1667, 0.3333, 0.4854], ["Ga", 0.3333, 0.6667, 0.4854], ["Ga", 0.3333, 0.1667, 0.4854], ["Ga", 0.5, 0.5, 0.4854], ["Ga", 0.6667, 0.8333, 0.4854], ["Ga", 0.5, 0.0, 0.4854], ["Ga", 0.6667, 0.3333, 0.4854], ["Ga", 0.8333, 0.6667, 0.4854], ["Ga", 0.8333, 0.1667, 0.4854], ["N", 0.1667, 0.6667, 0.4719], ["N", 0.3333, 1.0, 0.4719], ["N", 0.1667, 0.1667, 0.4719], ["N", 0.3333, 0.5, 0.4719], ["N", 0.5, 0.8333, 0.4719], ["N", 0.5, 0.3333, 0.4719], ["N", 0.6667, 0.6667, 0.4719], ["N", 0.8333, 1.0, 0.4719], ["N", 0.6667, 0.1667, 0.4719], ["N", 0.8333, 0.5, 0.4719], ["N", 0.0, 0.8333, 0.4719], ["N", 1.0, 0.3333, 0.4719], ["Ga", 0.1667, 0.6667, 0.4303], ["Ga", 0.3333, 1.0, 0.4303], ["Ga", 0.1667, 0.1667, 0.4303], ["Ga", 0.3333, 0.5, 0.4303], ["Ga", 0.5, 0.8333, 0.4303], ["Ga", 0.5, 0.3333, 0.4303], ["Ga", 0.6667, 0.6667, 0.4303], ["Ga", 0.8333, 1.0, 0.4303], ["Ga", 0.6667, 0.1667, 0.4303], ["Ga", 0.8333, 0.5, 0.4303], ["Ga", 0.0, 0.8333, 0.4303], ["Ga", 1.0, 0.3333, 0.4303], ["N", 0.0, 0.5, 0.4167], ["N", 0.1667, 0.8333, 0.4167], ["N", 0.0, 0.0, 0.4167], ["N", 0.1667, 0.3333, 0.4167], ["N", 0.3333, 0.6667, 0.4167], ["N", 0.3333, 0.1667, 0.4167], ["N", 0.5, 0.5, 0.4167], ["N", 0.6667, 0.8333, 0.4167], ["N", 0.5, 0.0, 0.4167], ["N", 0.6667, 0.3333, 0.4167], ["N", 0.8333, 0.6667, 0.4167], ["N", 0.8333, 0.1667, 0.4167], ["Ga", 0.0, 0.5, 0.3752], ["Ga", 0.1667, 0.8333, 0.3752], ["Ga", 0.0, 0.0, 0.3752], ["Ga", 0.1667, 0.3333, 0.3752], ["Ga", 0.3333, 0.6667, 0.3752], ["Ga", 0.3333, 0.1667, 0.3752], ["Ga", 0.5, 0.5, 0.3752], ["Ga", 0.6667, 0.8333, 0.3752], ["Ga", 0.5, 0.0, 0.3752], ["Ga", 0.6667, 0.3333, 0.3752], ["Ga", 0.8333, 0.6667, 0.3752], ["Ga", 0.8333, 0.1667, 0.3752], ["N", 0.1667, 0.6667, 0.3616], ["N", 0.3333, 1.0, 0.3616], ["N", 0.1667, 0.1667, 0.3616], ["N", 0.3333, 0.5, 0.3616], ["N", 0.5, 0.8333, 0.3616], ["N", 0.5, 0.3333, 0.3616], ["N", 0.6667, 0.6667, 0.3616], ["N", 0.8333, 1.0, 0.3616], ["N", 0.6667, 0.1667, 0.3616], ["N", 0.8333, 0.5, 0.3616], ["N", 0.0, 0.8333, 0.3616], ["N", 1.0, 0.3333, 0.3616], ["H", 0.3333, 1.0, 0.3399], ["H", 0.1667, 0.1667, 0.3399], ["H", 0.3333, 0.5, 0.3399], ["H", 0.5, 0.8333, 0.3399], ["H", 0.6667, 0.6667, 0.3399], ["H", 0.6667, 0.1667, 0.3399], ["H", 0.8333, 0.5, 0.3399], ["H", 0.0, 0.8333, 0.3399], ["H", 1.0, 0.3333, 0.3399], ["Ga", 0.0049, 0.5048, 0.001], ["Ga", 0.1705, 0.8365, 0.003], ["Ga", 0.9942, 0.9983, 0.9995], ["Ga", 0.169, 0.338, 0.9968], ["Ga", 0.3395, 0.6727, 0.0031], ["Ga", 0.3354, 0.1597, 0.9986], ["Ga", 0.4989, 0.4877, 0.9974], ["Ga", 0.6661, 0.8332, 0.0018], ["Ga", 0.5119, 0.0047, 0.9997], ["Ga", 0.6716, 0.3325, 0.0], ["Ga", 0.833, 0.6678, 0.9977], ["Ga", 0.8428, 0.1727, 0.9989], ["N", 0.1704, 0.6705, 0.0157], ["N", 0.3402, 0.9984, 0.0142], ["N", 0.1672, 0.1663, 0.0108], ["N", 0.3376, 0.5, 0.0122], ["N", 0.5069, 0.838, 0.0154], ["N", 0.5007, 0.3277, 0.0139], ["N", 0.6625, 0.6615, 0.0123], ["N", 0.8313, 0.0015, 0.0142], ["N", 0.6765, 0.1711, 0.0148], ["N", 0.8357, 0.5043, 0.0126], ["N", 0.0006, 0.8341, 0.0129], ["N", 0.0076, 0.3386, 0.0136], ["Ga", 0.1669, 0.667, 0.0563], ["Ga", 0.3353, 0.0006, 0.0554], ["Ga", 0.1672, 0.1671, 0.0538], ["Ga", 0.334, 0.4988, 0.0544], ["Ga", 0.5014, 0.8349, 0.0561], ["Ga", 0.5003, 0.3327, 0.0548], ["Ga", 0.6654, 0.6649, 0.0544], ["Ga", 0.8328, 0.001, 0.0553], ["Ga", 0.6684, 0.1675, 0.0552], ["Ga", 0.8332, 0.5005, 0.0545], ["Ga", 0.9992, 0.8331, 0.0549], ["Ga", 0.0011, 0.3336, 0.0548], ["N", 0.0, 0.5, 0.0687], ["N", 0.1667, 0.8333, 0.0687], ["N", 0.0, 0.0, 0.0687], ["N", 0.1667, 0.3333, 0.0687], ["N", 0.3333, 0.6667, 0.0687], ["N", 0.3333, 0.1667, 0.0687], ["N", 0.5, 0.5, 0.0687], ["N", 0.6667, 0.8333, 0.0687], ["N", 0.5, 0.0, 0.0687], ["N", 0.6667, 0.3333, 0.0687], ["N", 0.8333, 0.6667, 0.0687], ["N", 0.8333, 0.1667, 0.0687], ["Ga", 0.0, 0.5, 0.1103], ["Ga", 0.1667, 0.8333, 0.1103], ["Ga", 0.0, 0.0, 0.1103], ["Ga", 0.1667, 0.3333, 0.1103], ["Ga", 0.3333, 0.6667, 0.1103], ["Ga", 0.3333, 0.1667, 0.1103], ["Ga", 0.5, 0.5, 0.1103], ["Ga", 0.6667, 0.8333, 0.1103], ["Ga", 0.5, 0.0, 0.1103], ["Ga", 0.6667, 0.3333, 0.1103], ["Ga", 0.8333, 0.6667, 0.1103], ["Ga", 0.8333, 0.1667, 0.1103], ["N", 0.1667, 0.6667, 0.1239], ["N", 0.3333, 1.0, 0.1239], ["N", 0.1667, 0.1667, 0.1239], ["N", 0.3333, 0.5, 0.1239], ["N", 0.5, 0.8333, 0.1239], ["N", 0.5, 0.3333, 0.1239], ["N", 0.6667, 0.6667, 0.1239], ["N", 0.8333, 1.0, 0.1239], ["N", 0.6667, 0.1667, 0.1239], ["N", 0.8333, 0.5, 0.1239], ["N", 0.0, 0.8333, 0.1239], ["N", 1.0, 0.3333, 0.1239], ["Ga", 0.1667, 0.6667, 0.1654], ["Ga", 0.3333, 1.0, 0.1654], ["Ga", 0.1667, 0.1667, 0.1654], ["Ga", 0.3333, 0.5, 0.1654], ["Ga", 0.5, 0.8333, 0.1654], ["Ga", 0.5, 0.3333, 0.1654], ["Ga", 0.6667, 0.6667, 0.1654], ["Ga", 0.8333, 1.0, 0.1654], ["Ga", 0.6667, 0.1667, 0.1654], ["Ga", 0.8333, 0.5, 0.1654], ["Ga", 0.0, 0.8333, 0.1654], ["Ga", 1.0, 0.3333, 0.1654], ["N", 0.0, 0.5, 0.179], ["N", 0.1667, 0.8333, 0.179], ["N", 0.0, 0.0, 0.179], ["N", 0.1667, 0.3333, 0.179], ["N", 0.3333, 0.6667, 0.179], ["N", 0.3333, 0.1667, 0.179], ["N", 0.5, 0.5, 0.179], ["N", 0.6667, 0.8333, 0.179], ["N", 0.5, 0.0, 0.179], ["N", 0.6667, 0.3333, 0.179], ["N", 0.8333, 0.6667, 0.179], ["N", 0.8333, 0.1667, 0.179], ["Ga", 0.0, 0.5, 0.2206], ["Ga", 0.1667, 0.8333, 0.2206], ["Ga", 0.0, 0.0, 0.2206], ["Ga", 0.1667, 0.3333, 0.2206], ["Ga", 0.3333, 0.6667, 0.2206], ["Ga", 0.3333, 0.1667, 0.2206], ["Ga", 0.5, 0.5, 0.2206], ["Ga", 0.6667, 0.8333, 0.2206], ["Ga", 0.5, 0.0, 0.2206], ["Ga", 0.6667, 0.3333, 0.2206], ["Ga", 0.8333, 0.6667, 0.2206], ["Ga", 0.8333, 0.1667, 0.2206], ["N", 0.1667, 0.6667, 0.2342], ["N", 0.3333, 1.0, 0.2342], ["N", 0.1667, 0.1667, 0.2342], ["N", 0.3333, 0.5, 0.2342], ["N", 0.5, 0.8333, 0.2342], ["N", 0.5, 0.3333, 0.2342], ["N", 0.6667, 0.6667, 0.2342], ["N", 0.8333, 1.0, 0.2342], ["N", 0.6667, 0.1667, 0.2342], ["N", 0.8333, 0.5, 0.2342], ["N", 0.0, 0.8333, 0.2342], ["N", 1.0, 0.3333, 0.2342], ["H", 0.3333, 1.0, 0.2558], ["H", 0.1667, 0.1667, 0.2558], ["H", 0.3333, 0.5, 0.2558], ["H", 0.5, 0.8333, 0.2558], ["H", 0.6667, 0.6667, 0.2558], ["H", 0.6667, 0.1667, 0.2558], ["H", 0.8333, 0.5, 0.2558], ["H", 0.0, 0.8333, 0.2558], ["H", 1.0, 0.3333, 0.2558], ["O", 0.2528, 0.6387, 0.7137], ["N", 0.49, 0.4695, 0.8667], ["Si", 0.6107, 0.6204, 0.8493], ["Si", 0.6982, 0.1372, 0.7824], ["O", 0.566, 0.7401, 0.8548], ["O", 0.8204, 0.2723, 0.6245], ["O", 0.5757, 0.1416, 0.6847], ["O", 0.1844, 0.3549, 0.6302], ["Si", 0.1776, 0.0661, 0.8518], ["O", 0.6803, 0.8728, 0.8104], ["O", 0.7095, 0.3614, 0.7219], ["Si", 0.8092, 0.8285, 0.9471], ["O", 0.4232, 0.592, 0.9311], ["O", 0.0685, 0.9135, 0.7146], ["O", 0.7806, 0.3856, 0.6696], ["N", 0.7052, 0.7411, 0.7664], ["O", 0.5073, 0.9408, 0.839], ["N", 0.0056, 0.6727, 0.686], ["O", 0.7236, 0.0191, 0.7668], ["O", 0.4945, 0.9728, 0.7322], ["Si", 0.3112, 0.391, 0.8699], ["O", 0.2291, 0.235, 0.8583], ["Si", 0.2859, 0.3978, 0.7704], ["O", 0.5863, 0.175, 0.8649], ["Si", 0.413, 0.9501, 0.7633], ["O", 0.7902, 0.1844, 0.7159], ["O", 0.4421, 0.6669, 0.6226], ["O", 0.2357, 0.6835, 0.6591], ["O", 0.332, 0.3732, 0.9067], ["O", 0.518, 0.494, 0.6369], ["O", 0.6645, 0.5542, 0.9111], ["O", 0.1813, 0.8392, 0.9598], ["Si", 0.7964, 0.67, 0.7489], ["Si", 0.8536, 0.1661, 0.8387], ["O", 0.9323, 0.9942, 0.7808], ["O", 0.9976, 0.3858, 0.9136], ["O", 0.2009, 0.6372, 0.8219], ["O", 0.7654, 0.0174, 0.8555], ["N", 0.3747, 0.8032, 0.7786], ["O", 0.9855, 0.185, 0.8205], ["O", 0.3081, 0.7594, 0.8708], ["O", 0.2489, 0.1676, 0.7261], ["N", 0.3057, 0.0289, 0.8501], ["N", 0.4795, 0.866, 0.6807], ["Si", 0.9658, 0.7432, 0.7122], ["Si", 0.3299, 0.8092, 0.9035], ["N", 0.21, 0.3911, 0.7363], ["O", 0.2165, 0.2742, 0.6802], ["Si", 0.491, 0.3363, 0.6481], ["O", 0.9228, 0.9695, 0.9631], ["O", 0.0459, 0.5605, 0.9639], ["Si", 0.76, 0.9045, 0.7802], ["O", 0.2518, 0.492, 0.8619], ["Si", 0.3389, 0.6942, 0.6846], ["Si", 0.8272, 0.325, 0.7338], ["Si", 0.1879, 0.6881, 0.9528], ["O", 0.7471, 0.1696, 0.8153], ["Si", 0.6003, 0.57, 0.7816], ["Si", 0.3305, 0.4292, 0.9414], ["O", 0.3289, 0.2258, 0.6365], ["Si", 0.7939, 0.5727, 0.8904], ["O", 0.7744, 0.022, 0.6748], ["Si", 0.6259, 0.8932, 0.8406], ["O", 0.9573, 0.6988, 0.7467], ["O", 0.4005, 0.5889, 0.677], ["O", 0.7959, 0.6986, 0.7142], ["N", 0.7869, 0.4169, 0.8871], ["Si", 0.6386, 0.258, 0.8951], ["Si", 0.4988, 0.2792, 0.9482], ["Si", 0.2279, 0.01, 0.7246], ["Si", 0.4545, 0.0428, 0.8509], ["O", 0.6175, 0.9582, 0.6272], ["O", 0.1137, 0.0379, 0.8198], ["Si", 0.6961, 0.1765, 0.9499], ["N", 0.6549, 0.3032, 0.9601], ["O", 0.3007, 0.5216, 0.791], ["Si", 0.0166, 0.027, 0.91], ["Si", 0.0857, 0.6792, 0.6574], ["N", 0.8624, 0.214, 0.9587], ["Si", 0.0071, 0.2811, 0.9372], ["O", 0.58, 0.2879, 0.6299], ["O", 0.3251, 0.9497, 0.9123], ["O", 0.1971, 0.681, 0.9188], ["N", 0.511, 0.2816, 0.9103], ["O", 0.0009, 0.5167, 0.6379], ["O", 0.5823, 0.0243, 0.9631], ["Si", 0.8817, 0.1555, 0.6937], ["Si", 0.2604, 0.6472, 0.7895], ["O", 0.9583, 0.2866, 0.671], ["Si", 0.2054, 0.6105, 0.8551], ["O", 0.0511, 0.5503, 0.8679], ["N", 0.3483, 0.7256, 0.9651], ["Si", 0.171, 0.2482, 0.7143], ["O", 0.0537, 0.0773, 0.6361], ["N", 0.1677, 0.358, 0.9553], ["N", 0.8515, 0.8767, 0.9123], ["O", 0.9062, 0.2848, 0.8621], ["O", 0.3183, 0.9924, 0.6983], ["O", 0.1838, 0.2417, 0.7832], ["Si", 0.6278, 0.9107, 0.6609], ["Si", 0.891, 0.3612, 0.6527], ["Si", 0.1468, 0.51, 0.735], ["O", 0.0182, 0.171, 0.9147], ["O", 0.6458, 0.7707, 0.6549], ["O", 0.6812, 0.1667, 0.9149], ["O", 0.7059, 0.5239, 0.7668], ["N", 0.3623, 0.1245, 0.9595], ["O", 0.1365, 0.5701, 0.7652], ["Si", 0.0543, 0.1156, 0.8006], ["O", 0.0981, 0.7864, 0.6325], ["Si", 0.9398, 0.4094, 0.884], ["O", 0.9856, 0.4335, 0.7238], ["Si", 0.2557, 0.9878, 0.9395], ["O", 0.1384, 0.0188, 0.9274], ["Si", 0.9007, 0.8145, 0.8831], ["Si", 0.4666, 0.9947, 0.7002], ["Si", 0.4811, 0.75, 0.9431], ["O", 0.5317, 0.3519, 0.6809], ["O", 0.2841, 0.9787, 0.7538], ["O", 0.9458, 0.7046, 0.8981], ["N", 0.0368, 0.9779, 0.8749], ["Si", 0.4989, 0.6254, 0.6499], ["O", 0.0023, 0.1446, 0.7103], ["O", 0.6424, 0.8042, 0.9569], ["Si", 0.6483, 0.3081, 0.6907], ["N", 0.4546, 0.4057, 0.9581], ["O", 0.5951, 0.5772, 0.8158], ["O", 0.5341, 0.09, 0.7805], ["Si", 0.1773, 0.2265, 0.6477], ["O", 0.4518, 0.4481, 0.768], ["O", 0.8122, 0.6948, 0.9597], ["N", 0.775, 0.6748, 0.8627], ["O", 0.4806, 0.8335, 0.9145], ["Si", 0.5123, 0.4303, 0.9011], ["O", 0.7996, 0.2855, 0.7665]]}, "structure_after_r2scan": {"lattice_angstrom": [[9.567, 5.524, 0.0], [-9.567, 5.524, 0.0], [0.0, 0.0, 47.097]], "sites_fractional": [["Ga", 0.0002, 0.4985, 0.5973], ["Ga", 0.1626, 0.8301, 0.5976], ["Ga", 0.0059, 0.0122, 0.5989], ["Ga", 0.1668, 0.3355, 0.5927], ["Ga", 0.3371, 0.6633, 0.5931], ["Ga", 0.3364, 0.1738, 0.5955], ["Ga", 0.4977, 0.506, 0.5937], ["Ga", 0.6532, 0.8426, 0.5983], ["Ga", 0.5098, 0.9981, 0.5962], ["Ga", 0.6626, 0.3271, 0.5957], ["Ga", 0.8377, 0.6739, 0.5918], ["Ga", 0.8317, 0.1732, 0.5951], ["N", 0.1675, 0.6648, 0.5833], ["N", 0.3362, 0.0012, 0.5866], ["N", 0.1695, 0.1675, 0.5812], ["N", 0.3318, 0.4969, 0.579], ["N", 0.4943, 0.8341, 0.5792], ["N", 0.5, 0.3399, 0.581], ["N", 0.669, 0.6766, 0.5843], ["N", 0.8333, 0.0031, 0.5848], ["N", 0.6617, 0.1645, 0.5804], ["N", 0.8322, 0.5012, 0.584], ["N", 0.002, 0.8433, 0.5826], ["N", 0.0009, 0.3372, 0.581], ["Ga", 0.1669, 0.666, 0.5411], ["Ga", 0.3345, 0.0002, 0.5418], ["Ga", 0.1668, 0.1664, 0.5403], ["Ga", 0.3329, 0.4992, 0.5389], ["Ga", 0.4998, 0.8339, 0.5392], ["Ga", 0.4995, 0.3339, 0.5402], ["Ga", 0.6661, 0.6687, 0.5407], ["Ga", 0.8339, 0.0004, 0.542], ["Ga", 0.6656, 0.1657, 0.5399], ["Ga", 0.8332, 0.4988, 0.5408], ["Ga", 0.0016, 0.8368, 0.5407], ["Ga", 0.0001, 0.334, 0.5402], ["N", 0.0, 0.5, 0.527], ["N", 0.1667, 0.8333, 0.527], ["N", 0.0, 0.0, 0.527], ["N", 0.1667, 0.3333, 0.527], ["N", 0.3333, 0.6667, 0.527], ["N", 0.3333, 0.1667, 0.527], ["N", 0.5, 0.5, 0.527], ["N", 0.6667, 0.8333, 0.527], ["N", 0.5, 0.0, 0.527], ["N", 0.6667, 0.3333, 0.527], ["N", 0.8333, 0.6667, 0.527], ["N", 0.8333, 0.1667, 0.527], ["Ga", 0.0, 0.5, 0.4854], ["Ga", 0.1667, 0.8333, 0.4854], ["Ga", 0.0, 0.0, 0.4854], ["Ga", 0.1667, 0.3333, 0.4854], ["Ga", 0.3333, 0.6667, 0.4854], ["Ga", 0.3333, 0.1667, 0.4854], ["Ga", 0.5, 0.5, 0.4854], ["Ga", 0.6667, 0.8333, 0.4854], ["Ga", 0.5, 0.0, 0.4854], ["Ga", 0.6667, 0.3333, 0.4854], ["Ga", 0.8333, 0.6667, 0.4854], ["Ga", 0.8333, 0.1667, 0.4854], ["N", 0.1667, 0.6667, 0.4719], ["N", 0.3333, 1.0, 0.4719], ["N", 0.1667, 0.1667, 0.4719], ["N", 0.3333, 0.5, 0.4719], ["N", 0.5, 0.8333, 0.4719], ["N", 0.5, 0.3333, 0.4719], ["N", 0.6667, 0.6667, 0.4719], ["N", 0.8333, 1.0, 0.4719], ["N", 0.6667, 0.1667, 0.4719], ["N", 0.8333, 0.5, 0.4719], ["N", 0.0, 0.8333, 0.4719], ["N", 1.0, 0.3333, 0.4719], ["Ga", 0.1667, 0.6667, 0.4303], ["Ga", 0.3333, 1.0, 0.4303], ["Ga", 0.1667, 0.1667, 0.4303], ["Ga", 0.3333, 0.5, 0.4303], ["Ga", 0.5, 0.8333, 0.4303], ["Ga", 0.5, 0.3333, 0.4303], ["Ga", 0.6667, 0.6667, 0.4303], ["Ga", 0.8333, 1.0, 0.4303], ["Ga", 0.6667, 0.1667, 0.4303], ["Ga", 0.8333, 0.5, 0.4303], ["Ga", 0.0, 0.8333, 0.4303], ["Ga", 1.0, 0.3333, 0.4303], ["N", 0.0, 0.5, 0.4167], ["N", 0.1667, 0.8333, 0.4167], ["N", 0.0, 0.0, 0.4167], ["N", 0.1667, 0.3333, 0.4167], ["N", 0.3333, 0.6667, 0.4167], ["N", 0.3333, 0.1667, 0.4167], ["N", 0.5, 0.5, 0.4167], ["N", 0.6667, 0.8333, 0.4167], ["N", 0.5, 0.0, 0.4167], ["N", 0.6667, 0.3333, 0.4167], ["N", 0.8333, 0.6667, 0.4167], ["N", 0.8333, 0.1667, 0.4167], ["Ga", 0.0, 0.5, 0.3752], ["Ga", 0.1667, 0.8333, 0.3752], ["Ga", 0.0, 0.0, 0.3752], ["Ga", 0.1667, 0.3333, 0.3752], ["Ga", 0.3333, 0.6667, 0.3752], ["Ga", 0.3333, 0.1667, 0.3752], ["Ga", 0.5, 0.5, 0.3752], ["Ga", 0.6667, 0.8333, 0.3752], ["Ga", 0.5, 0.0, 0.3752], ["Ga", 0.6667, 0.3333, 0.3752], ["Ga", 0.8333, 0.6667, 0.3752], ["Ga", 0.8333, 0.1667, 0.3752], ["N", 0.1667, 0.6667, 0.3616], ["N", 0.3333, 1.0, 0.3616], ["N", 0.1667, 0.1667, 0.3616], ["N", 0.3333, 0.5, 0.3616], ["N", 0.5, 0.8333, 0.3616], ["N", 0.5, 0.3333, 0.3616], ["N", 0.6667, 0.6667, 0.3616], ["N", 0.8333, 1.0, 0.3616], ["N", 0.6667, 0.1667, 0.3616], ["N", 0.8333, 0.5, 0.3616], ["N", 0.0, 0.8333, 0.3616], ["N", 1.0, 0.3333, 0.3616], ["H", 0.3333, 1.0, 0.3399], ["H", 0.1667, 0.1667, 0.3399], ["H", 0.3333, 0.5, 0.3399], ["H", 0.5, 0.8333, 0.3399], ["H", 0.6667, 0.6667, 0.3399], ["H", 0.6667, 0.1667, 0.3399], ["H", 0.8333, 0.5, 0.3399], ["H", 0.0, 0.8333, 0.3399], ["H", 1.0, 0.3333, 0.3399], ["Ga", 0.002, 0.5017, 0.0015], ["Ga", 0.1682, 0.8337, 0.003], ["Ga", 0.9902, 0.9942, 0.9996], ["Ga", 0.1659, 0.3345, 0.9967], ["Ga", 0.3364, 0.67, 0.0032], ["Ga", 0.3323, 0.1563, 0.9986], ["Ga", 0.4956, 0.4836, 0.9972], ["Ga", 0.6638, 0.831, 0.0014], ["Ga", 0.5093, 0.0016, 0.0001], ["Ga", 0.6678, 0.3285, 0.9999], ["Ga", 0.8298, 0.6646, 0.998], ["Ga", 0.8399, 0.1701, 0.9991], ["N", 0.1678, 0.6683, 0.0159], ["N", 0.3378, 0.9956, 0.0143], ["N", 0.1641, 0.1629, 0.0108], ["N", 0.335, 0.4968, 0.0121], ["N", 0.5047, 0.835, 0.0154], ["N", 0.4979, 0.3244, 0.0139], ["N", 0.6599, 0.6593, 0.0124], ["N", 0.8288, 0.9992, 0.0144], ["N", 0.6742, 0.1685, 0.015], ["N", 0.8325, 0.5009, 0.0127], ["N", 0.9984, 0.8311, 0.013], ["N", 0.0055, 0.336, 0.0137], ["Ga", 0.1667, 0.6669, 0.0563], ["Ga", 0.335, 0.0002, 0.0553], ["Ga", 0.1666, 0.1667, 0.0536], ["Ga", 0.3337, 0.4984, 0.0542], ["Ga", 0.5014, 0.8347, 0.0559], ["Ga", 0.5, 0.3323, 0.0547], ["Ga", 0.665, 0.6648, 0.0543], ["Ga", 0.8323, 0.0006, 0.0553], ["Ga", 0.6681, 0.1672, 0.0552], ["Ga", 0.8326, 0.5001, 0.0545], ["Ga", 0.999, 0.8328, 0.0548], ["Ga", 0.0009, 0.3333, 0.0548], ["N", 0.0, 0.5, 0.0687], ["N", 0.1667, 0.8333, 0.0687], ["N", 0.0, 0.0, 0.0687], ["N", 0.1667, 0.3333, 0.0687], ["N", 0.3333, 0.6667, 0.0687], ["N", 0.3333, 0.1667, 0.0687], ["N", 0.5, 0.5, 0.0687], ["N", 0.6667, 0.8333, 0.0687], ["N", 0.5, 0.0, 0.0687], ["N", 0.6667, 0.3333, 0.0687], ["N", 0.8333, 0.6667, 0.0687], ["N", 0.8333, 0.1667, 0.0687], ["Ga", 0.0, 0.5, 0.1103], ["Ga", 0.1667, 0.8333, 0.1103], ["Ga", 0.0, 0.0, 0.1103], ["Ga", 0.1667, 0.3333, 0.1103], ["Ga", 0.3333, 0.6667, 0.1103], ["Ga", 0.3333, 0.1667, 0.1103], ["Ga", 0.5, 0.5, 0.1103], ["Ga", 0.6667, 0.8333, 0.1103], ["Ga", 0.5, 0.0, 0.1103], ["Ga", 0.6667, 0.3333, 0.1103], ["Ga", 0.8333, 0.6667, 0.1103], ["Ga", 0.8333, 0.1667, 0.1103], ["N", 0.1667, 0.6667, 0.1239], ["N", 0.3333, 1.0, 0.1239], ["N", 0.1667, 0.1667, 0.1239], ["N", 0.3333, 0.5, 0.1239], ["N", 0.5, 0.8333, 0.1239], ["N", 0.5, 0.3333, 0.1239], ["N", 0.6667, 0.6667, 0.1239], ["N", 0.8333, 1.0, 0.1239], ["N", 0.6667, 0.1667, 0.1239], ["N", 0.8333, 0.5, 0.1239], ["N", 0.0, 0.8333, 0.1239], ["N", 1.0, 0.3333, 0.1239], ["Ga", 0.1667, 0.6667, 0.1654], ["Ga", 0.3333, 1.0, 0.1654], ["Ga", 0.1667, 0.1667, 0.1654], ["Ga", 0.3333, 0.5, 0.1654], ["Ga", 0.5, 0.8333, 0.1654], ["Ga", 0.5, 0.3333, 0.1654], ["Ga", 0.6667, 0.6667, 0.1654], ["Ga", 0.8333, 1.0, 0.1654], ["Ga", 0.6667, 0.1667, 0.1654], ["Ga", 0.8333, 0.5, 0.1654], ["Ga", 0.0, 0.8333, 0.1654], ["Ga", 1.0, 0.3333, 0.1654], ["N", 0.0, 0.5, 0.179], ["N", 0.1667, 0.8333, 0.179], ["N", 0.0, 0.0, 0.179], ["N", 0.1667, 0.3333, 0.179], ["N", 0.3333, 0.6667, 0.179], ["N", 0.3333, 0.1667, 0.179], ["N", 0.5, 0.5, 0.179], ["N", 0.6667, 0.8333, 0.179], ["N", 0.5, 0.0, 0.179], ["N", 0.6667, 0.3333, 0.179], ["N", 0.8333, 0.6667, 0.179], ["N", 0.8333, 0.1667, 0.179], ["Ga", 0.0, 0.5, 0.2206], ["Ga", 0.1667, 0.8333, 0.2206], ["Ga", 0.0, 0.0, 0.2206], ["Ga", 0.1667, 0.3333, 0.2206], ["Ga", 0.3333, 0.6667, 0.2206], ["Ga", 0.3333, 0.1667, 0.2206], ["Ga", 0.5, 0.5, 0.2206], ["Ga", 0.6667, 0.8333, 0.2206], ["Ga", 0.5, 0.0, 0.2206], ["Ga", 0.6667, 0.3333, 0.2206], ["Ga", 0.8333, 0.6667, 0.2206], ["Ga", 0.8333, 0.1667, 0.2206], ["N", 0.1667, 0.6667, 0.2342], ["N", 0.3333, 1.0, 0.2342], ["N", 0.1667, 0.1667, 0.2342], ["N", 0.3333, 0.5, 0.2342], ["N", 0.5, 0.8333, 0.2342], ["N", 0.5, 0.3333, 0.2342], ["N", 0.6667, 0.6667, 0.2342], ["N", 0.8333, 1.0, 0.2342], ["N", 0.6667, 0.1667, 0.2342], ["N", 0.8333, 0.5, 0.2342], ["N", 0.0, 0.8333, 0.2342], ["N", 1.0, 0.3333, 0.2342], ["H", 0.3333, 1.0, 0.2558], ["H", 0.1667, 0.1667, 0.2558], ["H", 0.3333, 0.5, 0.2558], ["H", 0.5, 0.8333, 0.2558], ["H", 0.6667, 0.6667, 0.2558], ["H", 0.6667, 0.1667, 0.2558], ["H", 0.8333, 0.5, 0.2558], ["H", 0.0, 0.8333, 0.2558], ["H", 1.0, 0.3333, 0.2558], ["O", 0.2459, 0.6308, 0.713], ["N", 0.4822, 0.4561, 0.8655], ["Si", 0.6038, 0.6084, 0.8482], ["Si", 0.6914, 0.1298, 0.7832], ["O", 0.556, 0.7257, 0.854], ["O", 0.8165, 0.2594, 0.6264], ["O", 0.5765, 0.1332, 0.6849], ["O", 0.182, 0.3513, 0.631], ["Si", 0.1699, 0.0539, 0.8517], ["O", 0.6778, 0.8621, 0.8103], ["O", 0.702, 0.3491, 0.7224], ["Si", 0.8014, 0.8185, 0.947], ["O", 0.4159, 0.5843, 0.9319], ["O", 0.0665, 0.9076, 0.7141], ["O", 0.7772, 0.3806, 0.67], ["N", 0.7014, 0.7338, 0.766], ["O", 0.4984, 0.9267, 0.8382], ["N", 0.004, 0.664, 0.6865], ["O", 0.7159, 0.0116, 0.7677], ["O", 0.4927, 0.9695, 0.7329], ["Si", 0.3039, 0.3804, 0.869], ["O", 0.2189, 0.2221, 0.8591], ["Si", 0.2802, 0.3909, 0.7704], ["O", 0.5772, 0.1584, 0.865], ["Si", 0.4086, 0.9447, 0.7636], ["O", 0.7873, 0.1744, 0.7176], ["O", 0.4501, 0.6608, 0.622], ["O", 0.2354, 0.6824, 0.6581], ["O", 0.3285, 0.367, 0.9063], ["O", 0.5199, 0.4886, 0.638], ["O", 0.6541, 0.5395, 0.9104], ["O", 0.1745, 0.8328, 0.9603], ["Si", 0.7914, 0.6633, 0.7481], ["Si", 0.8442, 0.152, 0.8392], ["O", 0.9271, 0.987, 0.7804], ["O", 0.9919, 0.3782, 0.9135], ["O", 0.1948, 0.6293, 0.8216], ["O", 0.754, 0.003, 0.8559], ["N", 0.3706, 0.7981, 0.7793], ["O", 0.9761, 0.1708, 0.8211], ["O", 0.2995, 0.7477, 0.8708], ["O", 0.2452, 0.1617, 0.7268], ["N", 0.2971, 0.0157, 0.8507], ["N", 0.4772, 0.8582, 0.6818], ["Si", 0.9631, 0.7375, 0.712], ["Si", 0.3217, 0.8004, 0.9032], ["N", 0.2034, 0.384, 0.7365], ["O", 0.2126, 0.2673, 0.6806], ["Si", 0.4885, 0.3292, 0.6485], ["O", 0.9122, 0.9576, 0.9639], ["O", 0.0423, 0.5548, 0.9645], ["Si", 0.755, 0.8967, 0.7799], ["O", 0.2442, 0.4816, 0.8616], ["Si", 0.3344, 0.6877, 0.6843], ["Si", 0.8211, 0.3158, 0.7348], ["Si", 0.1821, 0.6826, 0.9528], ["O", 0.7388, 0.1599, 0.8162], ["Si", 0.5954, 0.5616, 0.7806], ["Si", 0.3254, 0.4208, 0.9411], ["O", 0.3261, 0.2219, 0.6369], ["Si", 0.7849, 0.5598, 0.8897], ["O", 0.7722, 0.0168, 0.6756], ["Si", 0.6172, 0.8794, 0.8401], ["O", 0.9533, 0.6951, 0.7467], ["O", 0.3938, 0.5808, 0.6764], ["O", 0.7929, 0.6915, 0.7134], ["N", 0.7785, 0.4038, 0.8871], ["Si", 0.6302, 0.2443, 0.8947], ["Si", 0.4923, 0.2701, 0.9479], ["Si", 0.2251, 0.0044, 0.7245], ["Si", 0.4465, 0.0309, 0.8495], ["O", 0.6154, 0.9497, 0.6281], ["O", 0.1078, 0.0291, 0.8196], ["Si", 0.6916, 0.1692, 0.9498], ["N", 0.6477, 0.2938, 0.9604], ["O", 0.296, 0.5157, 0.7908], ["Si", 0.0085, 0.0166, 0.9097], ["Si", 0.0821, 0.6731, 0.6576], ["N", 0.8585, 0.2091, 0.9591], ["Si", 0.0016, 0.2733, 0.937], ["O", 0.5758, 0.2795, 0.6301], ["O", 0.317, 0.9402, 0.9126], ["O", 0.1896, 0.6732, 0.919], ["N", 0.5026, 0.2684, 0.9102], ["O", 0.9986, 0.5086, 0.6385], ["O", 0.5802, 0.0182, 0.9639], ["Si", 0.8787, 0.1494, 0.6948], ["Si", 0.2548, 0.6404, 0.7894], ["O", 0.9564, 0.2839, 0.6729], ["Si", 0.1975, 0.6, 0.8547], ["O", 0.0429, 0.5379, 0.8675], ["N", 0.3432, 0.7222, 0.9653], ["Si", 0.1671, 0.2415, 0.7148], ["O", 0.0509, 0.073, 0.6364], ["N", 0.1625, 0.3503, 0.9552], ["N", 0.8453, 0.8661, 0.9125], ["O", 0.8988, 0.269, 0.863], ["O", 0.3181, 0.989, 0.6985], ["O", 0.1776, 0.2367, 0.7838], ["Si", 0.626, 0.9045, 0.662], ["Si", 0.8881, 0.3546, 0.6536], ["Si", 0.1408, 0.5033, 0.7347], ["O", 0.0102, 0.1602, 0.9151], ["O", 0.6444, 0.7647, 0.6568], ["O", 0.674, 0.1559, 0.9152], ["O", 0.7006, 0.5159, 0.7655], ["N", 0.3561, 0.1157, 0.9598], ["O", 0.1332, 0.5662, 0.7648], ["Si", 0.0479, 0.1068, 0.8005], ["O", 0.0874, 0.7765, 0.6323], ["Si", 0.9318, 0.3974, 0.8837], ["O", 0.9782, 0.4262, 0.7246], ["Si", 0.2484, 0.9805, 0.9394], ["O", 0.1292, 0.0105, 0.9282], ["Si", 0.8927, 0.8024, 0.883], ["Si", 0.4647, 0.9881, 0.7006], ["Si", 0.4736, 0.743, 0.9429], ["O", 0.5252, 0.3392, 0.6815], ["O", 0.2788, 0.9711, 0.7538], ["O", 0.9352, 0.6912, 0.8984], ["N", 0.0296, 0.9661, 0.8751], ["Si", 0.4999, 0.6202, 0.6507], ["O", 0.999, 0.1359, 0.7109], ["O", 0.6345, 0.7955, 0.9571], ["Si", 0.6448, 0.299, 0.6909], ["N", 0.4471, 0.3956, 0.9585], ["O", 0.5908, 0.5668, 0.8147], ["O", 0.5269, 0.083, 0.7816], ["Si", 0.1743, 0.2218, 0.6482], ["O", 0.4454, 0.44, 0.7676], ["O", 0.804, 0.6853, 0.9601], ["N", 0.766, 0.6633, 0.8627], ["O", 0.4725, 0.8249, 0.9143], ["Si", 0.5044, 0.4155, 0.8995], ["O", 0.7934, 0.2791, 0.7676]]}, "definitions": "The barrier for holes is the channel's valence edge less the insulator's, and that for electrons is the insulator's conduction edge less the channel's. By our own rule, the glass's valence edge passes over one filled level for every 20 anions, which in oxides usually puts it 0.2 to 0.7 eV under the highest, and with nitrogen can put it further. Its conduction edge passes over up to as many empty levels that are spread over fewer than ten atoms.", "notes_on_the_results": {"why_null": "Most of this design's stacks have no gap, so charge can cross their interfaces and pin the line-up. The mean barriers are left null, as are those of each stack with no gap."}, "run_times": ["r²SCAN and HSE06 on the channel's crystal (4 atoms): 11 s on 16 vCPUs (Intel Xeon).", "melt, quench and vibrations of the glass with PET-MAD, 6 runs (121 atoms): 1,526 to 1,768 s each on 4 vCPUs (Intel Xeon).", "r²SCAN relaxation of the glass in the DFT code, 6 runs (121 atoms): 119 to 493 s each on 16 vCPUs (AMD EPYC, Intel Xeon).", "levels of the glass in the DFT code, once with HSE06 and twice with dielectric-dependent PBE0, 6 runs (121 atoms): 172 to 542 s each on 16 vCPUs (AMD EPYC, Intel Xeon).", "melt and quench of the insulator on the channel with PET-MAD, 10 runs (303 atoms): 851 to 1,720 s each on 16 vCPUs (AMD EPYC, Intel Xeon).", "r²SCAN relaxation of the stack in the DFT code, 10 runs (393 atoms): 358 to 1,155 s each on 16 vCPUs (AMD EPYC, Intel Xeon)."]}